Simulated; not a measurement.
{"material": "ScPt₃ on Ge(001)", "family": "metallic compounds on silicon and germanium", "design": {"semiconductor": "Ge", "face": "(001)", "contact": "ScPt3"}, "name": "ScPt₃ on Ge(001)", "semiconductor": "Ge", "semiconductor_face": "(001)", "contact": "ScPt3", "contact_structure": "relaxed from COD 1523300", "contact_space_group": "Pm-3m", "spin": "none, so any magnetic order is left out", "terminating_element": null, "segregated_element": null, "method": "Periodic cells of alternating semiconductor and contact, each with two interfaces and its own orientation of the contact, which takes the strain. The learned potential PET-MAD chose each cell's endings and arrangement. Our DFT code then relaxed all but the semiconductor's middle in r²SCAN (PAW, 480 eV). A barrier joins r²SCAN's Fermi level to the bulk's HSE06 band edges through the electrostatic potential in that middle, with spin–orbit coupling in the valence edge. It and the interface energy are means of the cell's two interfaces. The interface energy is against the bulk semiconductor and the strained contact, whose strain energy is the learned potential's, at the chemical potentials given, which are in the middle of any range that is left free, and against the pure element for any added atoms. That with no reservoir has each cell at the potentials that favour it least, of those that the two crystals allow. A relaxation has settled once its forces are under 0.12 eV/Å and the next step promises under 0.03 eV, or once they are under 0.35 eV/Å and two steps have gained under 0.03 eV.", "check_against_measurements": {"summary": "This method failed its comparison with measurements on such contacts. Against published barriers of 12 compound contacts on Si and Ge, half of them sputtered nitrides and most with one reading, it was 0.30 eV off (root mean square). The difference between two contacts was 0.36 eV off, which is worse than the 0.26 eV of predicting none, and had the right sign in only 7 of 18 pairs that differ by 0.2 eV or more. Three of the nitrides, including the worst miss, had an amorphous layer at the interface, which the calculation lacks, but it fails without them too. SiGe and interface energies are unchecked. So these values are this method's, and aren't known to be a real contact's.", "properties": {}}, "known_limit": "In the comparison with measurements, six of the seven contacts on Ge whose electron barriers were calculated under 0.35 eV measure 0.49 to 0.60 eV. So a low calculated electron barrier on Ge, or a high one for holes, is probably not a real contact's.", "notes": ["with one cell, the barrier is that of the arrangement found, and another search could give a different one", "every interface is clean and at 0 K; the search lets the outer 3 to 4 Å of each crystal mix, which for a reactive metal can take up most or all of the contact, as that may be only 11 Å thick", "the search is short and can miss the lowest arrangement, and the barriers have no image lowering or band bending", "the k-mesh is shifted to leave out the zone's centre, so states at a band's very edge aren't sampled; a negative barrier means that the Fermi level lies in the band, and its size is rough", "VASP supplied the band edges' small steps from the k-mesh to the true extrema, and the spin–orbit shift"], "electron_barrier_eV": 0.42, "hole_barrier_eV": 0.24, "hse06_band_gap_eV": 0.65, "interface_energy_J_per_m2": 0.21, "interface_energy_with_no_reservoir_J_per_m2": 0.96, "values_are": "means over the cells", "cells_without_a_result": 0, "barrier_standard_error_eV": 0.14, "barrier_standard_error_is": "from the 0.14 eV by which such a contact's cells usually scatter", "chemical_potentials_against_the_elements_eV": {"Ge": 0.0, "Sc": -2.26, "Pt": -0.75}, "cells": [{"contact_face": "(100)", "contact_strains_percent": [0.9, 0.9], "area_angstrom2": 64.4, "formula": "Ge64Pt40Sc16", "electron_barrier_eV": 0.42, "hole_barrier_eV": 0.24, "interface_energy_J_per_m2": 0.21, "k_mesh": [4, 4, 1], "largest_force_eV_per_angstrom": 0.017, "relaxation_settled": true, "thickest_mixed_layer_angstrom": 0.0, "contact_atoms": 56, "contact_atoms_over_3.6_angstrom_from_the_semiconductors": 40, "structure_from_the_learned_potential": {"lattice_angstrom": [[8.027, 0.0, 0.0], [0.0, 8.027, 0.0], [-0.022, -2.03, 36.748]], "species": ["Pt", "Pt", "Pt", "Pt", "Pt", "Pt", "Pt", "Pt", "Sc", "Sc", "Sc", "Sc", "Pt", "Pt", "Pt", "Pt", "Ge", "Ge", "Ge", "Ge", "Ge", "Ge", "Ge", "Ge", "Ge", "Ge", "Ge", "Ge", "Ge", "Ge", "Ge", "Ge", "Ge", "Ge", "Ge", "Ge", "Ge", "Ge", "Ge", "Ge", "Ge", "Ge", "Ge", "Ge", "Ge", "Ge", "Ge", "Ge", "Ge", "Ge", "Ge", "Ge", "Ge", "Ge", "Ge", "Ge", "Ge", "Ge", "Ge", "Ge", "Ge", "Ge", "Ge", "Ge", "Ge", "Ge", "Ge", "Ge", "Ge", "Ge", "Ge", "Ge", "Ge", "Ge", "Ge", "Ge", "Ge", "Ge", "Ge", "Ge", "Pt", "Pt", "Pt", "Pt", "Sc", "Sc", "Sc", "Sc", "Pt", "Pt", "Pt", "Pt", "Pt", "Pt", "Pt", "Pt", "Sc", "Sc", "Sc", "Sc", "Pt", "Pt", "Pt", "Pt", "Pt", "Pt", "Pt", "Pt", "Pt", "Pt", "Pt", "Pt", "Sc", "Sc", "Sc", "Sc", "Pt", "Pt", "Pt", "Pt"], "cartesian_positions_angstrom": [[6.035, 8.044, -15.123], [2.022, 4.031, -15.123], [2.022, 8.044, -15.123], [6.035, 4.031, -15.123], [8.04, 6.038, -15.091], [4.026, 2.025, -15.091], [8.04, 2.025, -15.091], [4.026, 6.038, -15.091], [6.032, 6.038, -13.269], [6.031, 2.022, -13.269], [2.018, 6.036, -13.269], [2.018, 2.024, -13.269], [4.024, 4.032, -13.06], [8.038, 8.045, -13.06], [4.024, 8.045, -13.06], [8.037, 4.032, -13.06], [4.023, 6.038, -11.398], [8.036, 2.024, -11.398], [4.023, 2.024, -11.398], [8.036, 6.038, -11.398], [6.029, 6.026, -9.949], [6.03, 2.013, -9.949], [2.016, 2.012, -9.949], [2.015, 6.025, -9.949], [2.016, 4.019, -8.53], [6.028, 4.019, -8.53], [6.027, 8.033, -8.53], [2.015, 8.032, -8.53], [4.021, 4.017, -7.103], [4.02, 8.03, -7.102], [8.034, 0.004, -7.103], [8.034, 4.017, -7.104], [4.014, 6.023, -5.678], [4.014, 2.01, -5.678], [0.001, 6.022, -5.678], [0.001, 2.01, -5.678], [6.02, 2.007, -4.257], [6.02, 6.02, -4.257], [2.007, 2.007, -4.257], [2.007, 6.02, -4.257], [6.02, 4.013, -2.838], [6.02, 8.027, -2.838], [2.007, 4.013, -2.838], [2.007, 8.027, -2.838], [0.0, 0.0, -1.419], [0.0, 4.013, -1.419], [4.013, 0.0, -1.419], [4.013, 4.013, -1.419], [0.0, 2.007, 0.0], [0.0, 6.02, 0.0], [4.013, 2.007, 0.0], [4.013, 6.02, 0.0], [2.007, 6.02, 1.419], [2.007, 2.007, 1.419], [6.02, 6.02, 1.419], [6.02, 2.007, 1.419], [2.007, 8.027, 2.838], [2.007, 4.013, 2.838], [6.02, 8.027, 2.838], [6.02, 4.013, 2.838], [4.013, 4.013, 4.257], [4.013, 0.0, 4.257], [8.027, 4.013, 4.257], [8.027, 0.0, 4.257], [4.009, 6.019, 5.682], [4.009, 2.006, 5.682], [8.022, 6.019, 5.682], [8.022, 2.006, 5.682], [2.002, 6.012, 7.11], [6.014, 1.999, 7.11], [2.002, 1.999, 7.11], [6.014, 6.012, 7.109], [6.011, 8.017, 8.528], [6.011, 4.004, 8.528], [1.997, 4.004, 8.528], [1.997, 8.018, 8.528], [8.017, 4.012, 9.975], [4.003, 8.026, 9.975], [4.003, 4.012, 9.975], [8.017, -0.001, 9.975], [8.015, 2.006, 11.638], [8.015, 6.019, 11.637], [4.001, 2.006, 11.637], [4.002, 6.019, 11.637], [1.996, 4.007, 11.843], [6.009, 8.02, 11.843], [1.996, 8.019, 11.843], [6.009, 4.006, 11.843], [8.017, 4.009, 13.668], [4.004, 8.022, 13.668], [8.017, 8.022, 13.668], [4.004, 4.009, 13.668], [1.999, 2.001, 13.697], [6.012, 2.002, 13.697], [6.012, 6.015, 13.697], [1.999, 6.015, 13.697], [1.998, 8.02, 15.701], [1.998, 4.006, 15.701], [6.012, 8.02, 15.701], [6.012, 4.007, 15.701], [4.004, 2.002, 15.683], [4.004, 6.015, 15.683], [8.018, 2.002, 15.683], [8.018, 6.015, 15.683], [1.999, 2.001, 17.662], [1.999, 6.015, 17.662], [6.012, 2.001, 17.662], [6.012, 6.015, 17.662], [4.005, 8.022, 17.662], [4.005, 4.009, 17.662], [8.018, 8.022, 17.662], [8.018, 4.009, 17.662], [1.998, 8.02, 19.622], [1.999, 4.007, 19.622], [6.012, 8.02, 19.622], [6.012, 4.006, 19.622], [4.005, 2.002, 19.641], [4.005, 6.015, 19.641], [8.018, 2.002, 19.641], [8.018, 6.015, 19.641]]}, "structure_relaxed_in_r2scan": {"lattice_angstrom": [[8.027, 0.0, 0.0], [0.0, 8.027, 0.0], [-0.017, -2.024, 36.747]], "species": ["Pt", "Pt", "Pt", "Pt", "Pt", "Pt", "Pt", "Pt", "Sc", "Sc", "Sc", "Sc", "Pt", "Pt", "Pt", "Pt", "Ge", "Ge", "Ge", "Ge", "Ge", "Ge", "Ge", "Ge", "Ge", "Ge", "Ge", "Ge", "Ge", "Ge", "Ge", "Ge", "Ge", "Ge", "Ge", "Ge", "Ge", "Ge", "Ge", "Ge", "Ge", "Ge", "Ge", "Ge", "Ge", "Ge", "Ge", "Ge", "Ge", "Ge", "Ge", "Ge", "Ge", "Ge", "Ge", "Ge", "Ge", "Ge", "Ge", "Ge", "Ge", "Ge", "Ge", "Ge", "Ge", "Ge", "Ge", "Ge", "Ge", "Ge", "Ge", "Ge", "Ge", "Ge", "Ge", "Ge", "Ge", "Ge", "Ge", "Ge", "Pt", "Pt", "Pt", "Pt", "Sc", "Sc", "Sc", "Sc", "Pt", "Pt", "Pt", "Pt", "Pt", "Pt", "Pt", "Pt", "Sc", "Sc", "Sc", "Sc", "Pt", "Pt", "Pt", "Pt", "Pt", "Pt", "Pt", "Pt", "Pt", "Pt", "Pt", "Pt", "Sc", "Sc", "Sc", "Sc", "Pt", "Pt", "Pt", "Pt"], "cartesian_positions_angstrom": [[6.03, 8.04, -15.131], [2.017, 4.027, -15.131], [2.017, 8.04, -15.131], [6.03, 4.027, -15.131], [8.037, 6.033, -15.09], [4.023, 2.02, -15.09], [8.037, 2.02, -15.09], [4.023, 6.033, -15.09], [6.03, 6.033, -13.292], [6.03, 2.02, -13.292], [2.016, 6.033, -13.292], [2.016, 2.02, -13.292], [4.023, 4.026, -13.067], [8.036, 8.039, -13.067], [4.023, 8.039, -13.067], [8.036, 4.026, -13.067], [4.022, 6.032, -11.402], [8.036, 2.018, -11.402], [4.022, 2.018, -11.402], [8.035, 6.032, -11.402], [6.028, 6.029, -9.954], [6.028, 2.015, -9.954], [2.014, 2.015, -9.954], [2.015, 6.029, -9.954], [2.011, 4.021, -8.537], [6.024, 4.021, -8.537], [6.024, 8.034, -8.537], [2.011, 8.035, -8.537], [4.017, 4.018, -7.108], [4.017, 8.031, -7.108], [8.03, 0.004, -7.108], [8.03, 4.018, -7.109], [4.014, 6.023, -5.684], [4.014, 2.01, -5.684], [0.001, 6.024, -5.685], [0.001, 2.01, -5.685], [6.02, 2.007, -4.257], [6.02, 6.02, -4.257], [2.007, 2.007, -4.257], [2.007, 6.02, -4.257], [6.02, 4.013, -2.838], [6.02, 8.027, -2.838], [2.007, 4.013, -2.838], [2.007, 8.027, -2.838], [0.0, 0.0, -1.419], [0.0, 4.013, -1.419], [4.013, 0.0, -1.419], [4.013, 4.013, -1.419], [0.0, 2.007, 0.0], [0.0, 6.02, 0.0], [4.013, 2.007, 0.0], [4.013, 6.02, 0.0], [2.007, 6.02, 1.419], [2.007, 2.007, 1.419], [6.02, 6.02, 1.419], [6.02, 2.007, 1.419], [2.007, 8.027, 2.838], [2.007, 4.013, 2.838], [6.02, 8.027, 2.838], [6.02, 4.013, 2.838], [4.013, 4.013, 4.257], [4.013, 0.0, 4.257], [8.027, 4.013, 4.257], [8.027, 0.0, 4.257], [4.011, 6.02, 5.683], [4.011, 2.007, 5.683], [8.024, 6.02, 5.683], [8.024, 2.006, 5.683], [2.004, 6.02, 7.111], [6.017, 2.006, 7.111], [2.004, 2.006, 7.111], [6.017, 6.02, 7.111], [6.015, 8.027, 8.527], [6.015, 4.013, 8.528], [2.002, 4.013, 8.527], [2.002, 8.026, 8.527], [8.021, 4.011, 9.976], [4.008, 8.025, 9.976], [4.008, 4.011, 9.976], [8.021, -0.002, 9.976], [8.021, 2.003, 11.642], [8.021, 6.017, 11.642], [4.008, 2.003, 11.642], [4.008, 6.017, 11.642], [2.001, 4.01, 11.867], [6.014, 8.023, 11.867], [2.001, 8.023, 11.867], [6.014, 4.01, 11.867], [8.02, 4.01, 13.664], [4.007, 8.023, 13.664], [8.02, 8.023, 13.664], [4.007, 4.01, 13.664], [2.0, 2.003, 13.705], [6.014, 2.003, 13.705], [6.014, 6.016, 13.705], [2.0, 6.016, 13.705], [2.0, 8.023, 15.716], [2.0, 4.009, 15.716], [6.013, 8.023, 15.716], [6.013, 4.009, 15.716], [4.007, 2.002, 15.675], [4.007, 6.016, 15.675], [8.02, 2.002, 15.675], [8.02, 6.016, 15.675], [2.0, 2.002, 17.661], [2.0, 6.016, 17.661], [6.013, 2.002, 17.661], [6.013, 6.016, 17.661], [4.006, 8.022, 17.661], [4.006, 4.009, 17.661], [8.02, 8.022, 17.661], [8.02, 4.009, 17.661], [2.0, 8.022, 19.606], [2.0, 4.009, 19.606], [6.013, 8.022, 19.606], [6.013, 4.009, 19.606], [4.006, 2.002, 19.647], [4.006, 6.015, 19.646], [8.02, 2.002, 19.647], [8.02, 6.015, 19.647]]}}], "notes_on_the_results": {"notes": ["the search could add or remove atoms at the chemical potentials given, as if from a reservoir, and the interface energy includes what that gained; had the two crystals been their only source, with pure elements left over, the same cells would give 0.96 J/m², or less if those elements reacted in turn"]}, "run_times": ["structure search with the learned potential PET-MAD, 3 runs (118 to 144 atoms): 845 to 1,031 s each on 16 vCPUs (AMD EPYC).", "r²SCAN relaxation in our DFT code (120 atoms): 357 s on 16 vCPUs (Intel Xeon).", "r²SCAN single point in our DFT code (120 atoms): 1,202 s on 16 vCPUs (Intel Xeon)."]}